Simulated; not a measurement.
{"formula": "NiFe2Cl8", "space_group": "C2/m", "property": "effective masses", "method": {"name": "r²SCAN+U+rVV10 without spin–orbit coupling or phonons, as the bare bands' conductivity masses, averaged over each edge's carriers at 300 K", "program": "The DFT code and BoltzTraP2 26.3.1"}, "notes": ["A carrier's mass is the harmonic mean over directions.", "The distance to the next band is the least at one k-point, among the states within 0.1 eV of the edge.", "The moments are held in their order, which a real crystal may have lost at 300 K. Another order, even of nearly the same energy, can halve or double a heavy mass.", "Values are capped at 50 mₑ. A heavier mass is only rough, and the interpolation's noise can make it far too light.", "These masses can depend strongly on the U, and with the same U two codes differed by a quarter in one of our tests. Real carriers in such a crystal may hop as small polarons, which are left out.", "The remaining notes are on the crystal's structure and ground state.", "In our tests on five chlorides and bromides, the gap in r²SCAN with a U was up to 1.5 eV too narrow.", "r²SCAN+U+rVV10 can choose the wrong magnetic order, or give one to a crystal that really has none."], "caution": "Some of these results are doubtful; see the notes after them.", "values": {"electron_mass_mₑ": 19, "electron_masses_by_direction_mₑ": {"along c": 6.8, "along b": "over 50", "normal to the bc plane": "over 50"}, "electron_density_of_states_mass_mₑ": 13, "effective_density_of_conduction_states_at_300_K_per_cm3": 1.2e+21, "distance_to_the_next_conduction_band_of_its_spin_eV": 0.02, "hole_mass_mₑ": 10, "hole_masses_by_direction_mₑ": {"along b": 6.3, "at 11° from [10−1]": 9.6, "at 29° from [101]": 28}, "hole_density_of_states_mass_mₑ": 8.8, "effective_density_of_valence_states_at_300_K_per_cm3": 6.6e+20, "distance_to_the_next_valence_band_of_its_spin_eV": 0.0}, "structure": {"cell": {"a": 12.577, "b": 7.336, "c": 5.904, "beta": 92.79}, "sites": [["Ni", "2a", 0, 0, 0], ["Fe", "4i", 0.1713, 0, 0.6183], ["Cl", "4i", 0.1626, 0, 0.2403], ["Cl", "4i", 0.337, 0, 0.7234], ["Cl", "8j", 0.0799, 0.2289, 0.7688]], "relaxed_in": "r²SCAN+U+rVV10 (U = 2.4 eV on Ni and 2.5 eV on Fe)", "starting_structure": "a calculated one from the Alexandria database"}, "ground_state": {"method": "r²SCAN+U+rVV10", "program": "dft", "energy_above_hull_meV_per_atom": 70, "magnetic_order": "antiferromagnetic"}, "notes_on_the_results": {"notes": ["Electrons: 6.81 mₑ along c, 110 along b and 1500 normal to the bc plane, with a harmonic mean of 19.1. Their density-of-states mass, with all bands and valleys, is 13.0 mₑ. At the edge's own wavevector, the next band of its spin lies 0.07 eV higher. Among the states within 0.1 eV of the edge, that vertical distance falls to about 0.02 eV.", "The magnetic cell is twice as large as the crystal's primitive cell. That folds the bands, so the next band can be the same one, brought from another wavevector.", "The remaining notes are on the crystal's structure and ground state.", "The crystal's relaxation moved far from the starting structure."], "on_the_method": {"known_error": "We have no test on magnets or on bands as narrow as its electrons' and holes', whose masses depend strongly on the functional and the U, and whose real carriers often hop as small polarons."}}, "run_times": {"this_property": ["r²SCAN+U+rVV10 single point with band energies, 5 runs (22 atoms, 80 k-points, spin-polarised): from 49 s (bands at 33 k-points) to 2.3 min (bands at 320 k-points) on 16 vCPUs, summing to 7.2 min.", "BoltzTraP2, band interpolation and Boltzmann transport (22 atoms, 42 bands, 313 irreducible k-points): 10 s on 4 vCPUs (AMD EPYC).", "Together these used 1.9 vCPU-hours."]}}